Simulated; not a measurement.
{"material": "amorphous Si₂N₂O", "defect": "C in place of Si", "method": "These results are calculated by density functional theory, in the hybrid HSE06 unless a key names another functional. The film is modelled by 6 periodic cells, with no surface, which were chosen from 32 for a low energy, a wide gap and few dangling bonds. First the learned potential PET-MAD-S 1.6 quenched 1 from the melt at about 60 K/ps, with springs to keep hot anions from pairing; learned NEP potentials quenched 5 from the melt at about 4 K/ps and a chosen density, with springs against gas molecules, and the learned PET-MAD-S 1.6 annealed those. r²SCAN then aged each by keeping whichever of over 100 local disturbances lowered it, and r²SCAN+rVV10 relaxed it to zero stress. Plain r²SCAN then relaxed its atoms once more. Each site is a random Si atom of a cell. The film only relaxes about the defect, and isn't melted or annealed with it, so an impurity that was there during growth may be bonded otherwise. Our plane-wave PAW DFT code relaxed each charge at fixed volume and spin, first in r²SCAN (500 eV) from distorted starts and from the neighbouring charges' structures, and then in HSE06 (450 eV) from the best of those, at the k-point (¼, ¼, ¼), with Γ too for the band edges. Spin–orbit coupling and zero-point motion are left out. Charged cells have Kumagai and Oba's correction, and vertical levels that of Gake et al., both in our own code, with the film's dielectric constants from perturbation theory in r²SCAN, at Γ in one to three of its cells.", "known_error": "In our tests, mostly on vacancies, H and main-group guests in oxides and nitrides, a site's thermodynamic level in HSE06 moved by 0.05 eV in VASP at the same structures (root mean square), by 0.2 in a cell four times as large, and by 0.2 with 60% more starts, which moved a mean of six sites by 0.1. Most hardly moved, and a few by 1 eV or more. Those starts moved HSE06's vertical levels by 0.4 eV, and formation energies in both HSE06 and r²SCAN by 0.2, apart from two sites in Si₃N₄. Where we compared them, HSE06's gaps of such cells lay from about 1.5 eV under measured ones (SiO₂ and AlN) to about 1 over (Nb₂O₅), so whether a level near an edge is in a real film's gap isn't settled.", "check_against_measurements": "We found no measured level of an identified defect in an amorphous nitride. In HSE06, eleven vertical levels in amorphous oxides were 0.9 eV from measured absorption, photoemission and detrapping energies (root mean square), which misses our bar of 0.6, though an absorption also has the attraction that these leave out. The error in a change was 1.2 eV, against 2.1 for predicting none. HSE06's thermodynamic levels in two silicate glasses failed against redox potentials in melts: under 80% of pairs were in order, and changes were worse than predicting none. A melt compensates each charge and these cells don't, and the errors follow the defect's charge, by about 1 eV for each unit.", "definitions": "A level is the Fermi level at which two relaxed charges are equal in energy, whatever barrier lies between them. A vertical level keeps the atoms of its first charge, and has no attraction between electron and hole. Each method's edges are its own highest filled and lowest empty levels of the same cell with nothing added. They can be tail states, and they and the film's own traps can lie on the miscoordinated atoms that a fast quench leaves. U is the level at which a charge gains an electron less that at which it loses one. It is given only at sites where every carrier is on or beside the defect, and the spin on the C changes in both steps with no bond between anions made or broken, so its mean needn't be the difference of the mean levels. A carrier counts as spread if under about half of it lies in a sphere of 15 atoms' volume. So small a cell can't hold a shallow, hydrogen-like state. A state with no unpaired electron is spin-restricted. Each method has its own state of each charge, which is the lowest that it found, except that one with a spread carrier has to be 0.7 eV lower to count, and one with a carrier trapped elsewhere 0.5 eV. Charges that weren't tried can be lower, as the film itself can trap further carriers. A bond is any contact within 0.45 Å of the covalent radii's sum that no third atom bridges at over 80°. Formation energies have the Fermi level at the method's own valence edge, and exchange atoms with graphite and Si. They leave out what the glass itself gained, where undoing the defect shows a gain. If the C held all the change, its formal valence would be the charge plus 4. An atom's spin or share is that in its Voronoi cell.", "charges_tried": ["+1", "0", "−1", "−2"], "site": "2 of 6", "place_angstrom": [0.54, 2.77, 9.19], "bonds_of_the_Si_that_was_there_in_r2scan": "N at 1.74, N at 1.76, N at 1.77, N at 1.79 Å", "the_host_cells_atoms_by_number_of_bonds_in_r2scan": {"N": {"3": 44}, "O": {"2": 21, "3": 1}, "Si": {"4": 43, "5": 1}}, "structure_before_relaxing_made_from_the_r2scan_host": {"lattice_angstrom": [[11.263, -0.016, 0.034], [-0.017, 10.903, 0.056], [0.034, 0.056, 10.665]], "positions_angstrom": {"N1": [6.02, 0.72, 3.54], "N2": [8.65, 7.94, 7.77], "N3": [4.71, 7.51, 4.01], "N4": [7.74, 3.04, 8.18], "N5": [6.32, 3.41, 5.76], "N6": [2.37, 7.29, 5.45], "N7": [6.5, 10.7, 0.97], "N8": [9.62, 5.68, 1.91], "N9": [10.69, 3.6, 8.2], "N10": [6.73, 6.62, 5.93], "N11": [1.25, 10.53, 1.09], "N12": [2.36, 8.03, 0.31], "N13": [1.79, 3.39, 8.07], "N14": [4.74, 6.95, 9.86], "N15": [2.64, 7.97, 8.29], "N16": [6.69, 5.69, 8.48], "N17": [4.61, 8.49, 6.54], "N18": [7.08, 6.24, 0.83], "N19": [3.99, 10.61, 2.2], "N20": [11.16, 1.14, 9.6], "N21": [6.16, 3.87, 10.51], "N22": [10.05, 3.63, 3.53], "N23": [0.13, 8.1, 6.72], "N24": [7.45, 0.67, 6.04], "N25": [9.88, 1.01, 4.5], "N26": [3.45, 3.3, 0.99], "N27": [0.91, 2.76, 0.24], "N28": [10.05, 10.53, 7.37], "N29": [9.3, 9.41, 5.38], "N30": [0.41, 9.38, 9.29], "N31": [7.08, 8.58, 10.02], "N32": [9.05, 10.04, 9.87], "N33": [0.37, 3.45, 5.36], "N34": [3.88, 5.75, 7.33], "N35": [4.93, 4.99, 4.56], "N36": [2.87, 6.47, 2.73], "N37": [0.07, 6.18, 4.13], "N38": [4.34, 9.75, 10.13], "N39": [4.14, 2.52, 3.79], "N40": [4.3, 4.11, 8.98], "N41": [4.5, 10.82, 5.25], "N42": [9.05, 2.83, 6.14], "N43": [6.81, 9.15, 4.66], "N44": [0.33, 7.7, 1.61], "O45": [0.87, 5.58, 6.73], "O46": [2.13, 9.99, 6.81], "O47": [8.67, 4.71, 10.08], "O48": [5.34, 8.25, 1.4], "O49": [2.15, 9.01, 3.32], "O50": [10.62, 1.09, 1.84], "O51": [9.45, 7.24, 10.31], "O52": [1.65, 5.37, 0.57], "O53": [4.24, 11.06, 7.78], "O54": [6.55, 0.19, 8.98], "O55": [9.15, 7.69, 3.39], "O56": [7.66, 3.94, 2.01], "O57": [3.64, 3.22, 6.32], "O58": [5.13, 4.85, 2.14], "O59": [8.9, 5.35, 7.1], "O60": [8.79, 10.11, 2.89], "O61": [8.21, 1.54, 2.19], "O62": [2.38, 0.68, 3.57], "O63": [4.5, 1.57, 9.88], "O64": [5.68, 2.27, 1.63], "O65": [7.86, 5.13, 4.17], "O66": [1.39, 3.97, 2.74], "Si67": [9.17, 3.78, 7.54], "Si68": [4.98, 9.83, 1.1], "Si69": [5.76, 7.96, 5.31], "Si70": [3.78, 10.08, 6.59], "Si71": [7.27, 4.25, 9.29], "Si72": [7.35, 10.28, 10.2], "Si73": [10.47, 6.95, 2.75], "Si74": [2.31, 10.43, 2.49], "Si75": [4.16, 0.69, 3.67], "Si76": [7.44, 2.35, 6.53], "Si77": [3.55, 8.22, 9.74], "Si78": [7.74, 6.49, 7.34], "Si79": [1.84, 6.79, 1.35], "Si80": [8.65, 8.37, 9.45], "Si81": [8.77, 5.95, 0.44], "Si82": [2.97, 7.76, 3.92], "Si83": [6.52, 4.7, 1.21], "Si84": [4.6, 3.12, 10.29], "Si85": [6.26, 10.78, 5.0], "Si86": [4.7, 3.4, 5.12], "Si87": [1.82, 3.86, 1.15], "Si88": [3.39, 7.29, 6.86], "Si89": [8.44, 8.99, 4.02], "Si90": [8.8, 4.58, 2.96], "Si91": [10.44, 10.63, 9.03], "Si92": [3.3, 4.08, 7.65], "Si93": [6.69, 1.04, 2.08], "Si94": [9.17, 0.13, 5.87], "Si95": [4.92, 0.19, 9.16], "Si96": [4.42, 5.98, 3.3], "Si97": [4.96, 5.7, 8.7], "Si98": [6.57, 5.06, 5.15], "Si99": [0.39, 1.11, 0.57], "Si100": [9.43, 0.71, 2.86], "Si101": [6.05, 7.44, 0.16], "Si102": [0.29, 4.42, 3.88], "Si103": [0.62, 4.0, 6.96], "Si104": [0.92, 8.96, 0.34], "Si105": [0.73, 6.83, 5.68], "Si106": [1.29, 8.92, 7.8], "Si107": [9.85, 8.82, 6.84], "Si108": [4.48, 3.11, 2.29], "Si109": [10.15, 2.64, 4.91], "C110": [0.54, 2.77, 9.19]}}, "gap_in_hse06_ev": 4.63, "gap_in_r2scan_ev": 3.67, "levels": [{"charges": "+1/0", "above_valence_edge_in_hse06_ev": 0.84, "below_conduction_edge_in_hse06_ev": 3.79, "above_valence_edge_in_r2scan_ev": 0.24, "notes_on_hse06": ["Here a carrier lies mainly on the film's atoms beyond the defect's first neighbours at charge +1, in a trap that the film has anyway or that the defect made."]}, {"charges": "0/−1", "above_valence_edge_in_hse06_ev": 3.55, "below_conduction_edge_in_hse06_ev": 1.07, "above_valence_edge_in_r2scan_ev": 2.86}, {"charges": "−1/−2", "above_valence_edge_in_hse06_ev": 2.92, "below_conduction_edge_in_hse06_ev": 1.71, "above_valence_edge_in_r2scan_ev": 2.38, "notes_on_hse06": ["Here a carrier lies mainly on the film's atoms beyond the defect's first neighbours at charge −2, in a trap that the film has anyway or that the defect made."]}, {"charges": "0/−2", "above_valence_edge_in_hse06_ev": 3.24, "below_conduction_edge_in_hse06_ev": 1.39, "above_valence_edge_in_r2scan_ev": 2.62, "notes_on_hse06": ["Here a carrier lies mainly on the film's atoms beyond the defect's first neighbours at charge −2, in a trap that the film has anyway or that the defect made."]}], "vertical_levels": [{"from_charge": "0", "to_charge": "−1", "above_valence_edge_in_hse06_ev": 4.42, "below_conduction_edge_in_hse06_ev": 0.21}, {"from_charge": "−1", "to_charge": "0", "above_valence_edge_in_hse06_ev": 2.33, "below_conduction_edge_in_hse06_ev": 2.3}], "states_in_hse06": [{"charge": "+1", "unpaired_electrons": 1, "carriers": "some trapped elsewhere in the film", "lowest_of_the_charges_tried_at_fermi_levels": "below 0.84 eV", "formation_energy_in_r2scan_ev": 5.94, "correction_included_in_hse06_ev": 0.18, "bonds_of_the_added_C": "N at 1.37, N at 1.40, N at 1.42 Å", "atoms_with_most_spin": [{"atom": "N13", "spin": 0.82, "from_the_added_atom_angstrom": 2.9, "bonds": "Si at 1.67, Si at 1.69 Å"}], "unpaired_electrons_tried_in_either_method": [1], "starts": {"HSE06": 3, "r²SCAN": 9}, "largest_force_ev_per_angstrom": 0.01, "relaxed_positions_of_atoms_that_moved_over_0.15_angstrom": {"N5": [6.54, 3.42, 5.66], "N9": [10.88, 3.38, 8.48], "N13": [2.08, 3.4, 7.71], "N20": [10.87, 1.24, 9.7], "N26": [3.31, 3.23, 0.89], "N27": [0.72, 2.75, 0.0], "N34": [4.07, 5.82, 7.24], "N35": [5.09, 4.96, 4.48], "N42": [9.22, 2.72, 6.34], "O45": [0.64, 5.57, 6.82], "O56": [7.56, 3.97, 2.14], "O57": [4.0, 3.15, 6.31], "O58": [5.0, 4.82, 2.05], "O59": [9.01, 5.24, 7.3], "O65": [7.98, 5.29, 4.2], "O66": [1.22, 3.93, 2.57], "Si67": [9.28, 3.67, 7.76], "Si86": [4.91, 3.35, 5.0], "Si87": [1.7, 3.88, 0.99], "Si92": [3.56, 4.17, 7.47], "C110": [0.0, 2.56, 9.52]}}, {"charge": "0", "unpaired_electrons": 0, "lowest_of_the_charges_tried_at_fermi_levels": "above 0.84 eV and below 3.24 eV", "formation_energy_in_r2scan_ev": 6.18, "bonds_of_the_added_C": "N at 1.38, N at 1.38, N at 1.41 Å", "unpaired_electrons_tried_in_either_method": [0], "starts": {"HSE06": 1, "r²SCAN": 13}, "largest_force_ev_per_angstrom": 0.03, "relaxed_positions_of_atoms_that_moved_over_0.15_angstrom": {"N5": [6.51, 3.42, 5.66], "N9": [10.81, 3.34, 8.51], "N13": [2.03, 3.64, 7.96], "N20": [10.85, 1.22, 9.74], "N26": [3.32, 3.25, 0.84], "N27": [0.68, 2.75, 0.03], "N34": [4.06, 5.82, 7.23], "N35": [5.1, 4.97, 4.46], "N40": [4.5, 4.11, 8.83], "N42": [9.19, 2.71, 6.34], "O45": [0.53, 5.6, 6.8], "O56": [7.56, 3.97, 2.17], "O57": [3.92, 3.18, 6.25], "O58": [4.99, 4.82, 2.04], "O59": [9.0, 5.23, 7.29], "O65": [8.0, 5.28, 4.23], "O66": [1.24, 3.93, 2.57], "Si67": [9.28, 3.65, 7.76], "Si86": [4.88, 3.37, 5.0], "Si87": [1.7, 3.88, 0.97], "Si92": [3.48, 4.14, 7.48], "Si103": [0.76, 4.0, 7.06], "Si108": [4.36, 3.09, 2.16], "C110": [-0.04, 2.56, 9.53]}}, {"charge": "−1", "unpaired_electrons": 1, "carriers": "on or beside the defect", "formation_energy_in_r2scan_ev": 9.04, "correction_included_in_hse06_ev": 0.37, "bonds_of_the_added_C": "N at 1.44, N at 1.45, N at 1.51 Å", "atoms_with_most_spin": [{"atom": "C110", "spin": 0.68}], "other_minima": [{"uncorrected_energy_over_this_in_hse06_ev": 0.28, "unpaired_electrons": 1}], "unpaired_electrons_tried_in_either_method": [1], "starts": {"HSE06": 2, "r²SCAN": 14}, "largest_force_ev_per_angstrom": 0.026, "relaxed_positions_of_atoms_that_moved_over_0.15_angstrom": {"N5": [6.5, 3.43, 5.65], "N9": [10.81, 3.38, 8.44], "N13": [2.03, 3.71, 7.95], "N20": [10.84, 1.2, 9.74], "N26": [3.35, 3.27, 0.84], "N27": [0.67, 2.75, 0.11], "N34": [4.09, 5.84, 7.22], "N35": [5.09, 4.98, 4.46], "N40": [4.52, 4.12, 8.81], "N42": [9.17, 2.73, 6.32], "O45": [0.5, 5.61, 6.78], "O50": [10.65, 1.1, 2.0], "O56": [7.58, 3.97, 2.16], "O57": [3.92, 3.18, 6.24], "O58": [5.01, 4.84, 2.04], "O59": [8.97, 5.24, 7.24], "O65": [7.99, 5.28, 4.21], "O66": [1.28, 3.94, 2.6], "Si67": [9.28, 3.67, 7.75], "Si86": [4.87, 3.37, 4.99], "Si87": [1.68, 3.84, 0.98], "Si92": [3.48, 4.17, 7.47], "Si103": [0.72, 4.0, 7.09], "Si108": [4.38, 3.09, 2.15], "C110": [0.11, 2.53, 9.41]}}, {"charge": "−2", "unpaired_electrons": 0, "carriers": "some trapped elsewhere in the film", "lowest_of_the_charges_tried_at_fermi_levels": "above 3.24 eV", "formation_energy_in_r2scan_ev": 11.42, "correction_included_in_hse06_ev": 1.29, "bonds_of_the_added_C": "N at 1.23, N at 1.43, N at 1.47 Å", "shortest_new_or_shortened_unbridged_contacts_between_the_films_cations": ["Si67–Si103 at 2.30 Å"], "trapped_pairs": [{"what": "a pair of electrons", "mainly_on": [{"atom": "Si103", "share": 0.25, "from_the_added_atom_angstrom": 3.4, "bonds": "N at 1.63, O at 1.65, N at 1.79, Si at 2.31 Å"}, {"atom": "Si67", "share": 0.2, "from_the_added_atom_angstrom": 2.9, "bonds": "N at 1.75, O at 1.79, N at 1.80, N at 1.97, Si at 2.31 Å"}]}], "other_minima": [{"uncorrected_energy_over_this_in_hse06_ev": 0.87, "unpaired_electrons": 0, "carriers": "on or beside the defect"}, {"uncorrected_energy_over_this_in_hse06_ev": 1.48, "unpaired_electrons": 0, "carriers": "on or beside the defect"}], "unpaired_electrons_tried_in_either_method": [0, 2], "starts": {"HSE06": 3, "r²SCAN": 27}, "largest_force_ev_per_angstrom": 0.032, "relaxed_positions_of_atoms_that_moved_over_0.15_angstrom": {"N5": [6.52, 3.44, 5.7], "N9": [10.42, 3.3, 9.26], "N13": [1.77, 3.68, 7.88], "N20": [10.98, 1.06, 9.91], "N27": [0.7, 2.62, 0.33], "N29": [9.27, 9.54, 5.45], "N34": [3.98, 5.81, 7.23], "N42": [9.28, 2.56, 6.36], "O45": [0.64, 5.72, 6.66], "O47": [8.55, 4.72, 10.21], "O50": [10.7, 0.9, 2.06], "O57": [3.89, 3.18, 6.33], "O59": [8.94, 5.23, 7.21], "O65": [7.91, 5.29, 4.16], "Si67": [9.64, 3.67, 7.73], "Si76": [7.57, 2.42, 6.63], "Si86": [4.86, 3.37, 5.09], "Si87": [1.71, 3.81, 1.06], "Si92": [3.27, 4.14, 7.52], "Si94": [9.17, 0.3, 5.96], "Si99": [0.41, 0.95, 0.76], "Si103": [0.51, 4.1, 6.93], "C110": [-0.2, 2.5, 9.88]}}]}